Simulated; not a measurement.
{"formula": "C6H8O6U", "space_group": "P-1", "property": "spin–orbit splittings at the band edges", "method": {"name": "r²SCAN with spin–orbit coupling", "program": "dft", "known_error": "In our tests on 11 semiconductors with no atom heavier than tellurium, r²SCAN's split-off energies were typically 5% under the measured ones (in Carrier and Wei, arXiv:cond-mat/0403409), while its gaps are usually too narrow, and its spin splittings have had only one test against measurement (Sakano et al., arXiv:1205.3005)."}, "notes": ["The bands, and so the gap, were made self-consistent with spin–orbit coupling, with no atom moved.", "The crystal has an inversion, which with time reversal keeps every level twofold, so no band's spins are split.", "Coordinates of k are in the reciprocal axes of the conventional cell.", "The remaining notes are on the crystal's structure and ground state.", "The gap in r²SCAN+rVV10 is typically 20 to 30% too narrow, by our tests.", "With spin–orbit coupling a gap in r²SCAN+rVV10 is usually too narrow, so it needn't be nearer the real one than the gap without."], "values": {"r²SCAN_gap_without_the_coupling_eV": 2.91, "r²SCAN_gap_with_the_coupling_eV": 2.61, "valence_top_at": "near k = (−0.44, 0.19, 0.15)", "conduction_bottom_at": "near k = (0.42, 0.5, 0.17)", "valence_spin_splitting_meV": 0, "valence_spin_splitting_coefficient_α_eV_Å": 0, "conduction_spin_splitting_meV": 0, "conduction_spin_splitting_coefficient_α_eV_Å": 0}, "structure": {"cell": {"a": 5.401, "b": 8.848, "c": 9.219, "alpha": 86.93, "beta": 80.75, "gamma": 79.88}, "sites": [["U", "2i", 0.0612, 0.013, 0.2691], ["H", "2i", 0.0354, 0.4939, 0.8326], ["H", "2i", 0.1089, 0.4169, 0.5998], ["H", "2i", 0.2143, 0.5866, 0.9313], ["H", "2i", 0.3402, 0.532, 0.3752], ["H", "2i", 0.3705, 0.334, 0.0549], ["H", "2i", 0.3764, 0.2797, 0.6169], ["H", "2i", 0.4569, 0.3327, 0.8617], ["H", "2i", 0.3983, 0.6162, 0.6225], ["C", "2i", 0.1101, 0.4903, 0.9363], ["C", "2i", 0.1759, 0.2011, 0.9425], ["C", "2i", 0.1862, 0.2422, 0.4462], ["C", "2i", 0.2956, 0.341, 0.9513], ["C", "2i", 0.2777, 0.35, 0.5358], ["C", "2i", 0.4468, 0.4538, 0.4486], ["O", "2i", 0.0491, 0.1936, 0.8399], ["O", "2i", 0.0926, 0.127, 0.5109], ["O", "2i", 0.206, 0.094, 0.0379], ["O", "2i", 0.197, 0.2572, 0.3099], ["O", "2i", 0.2436, 0.8757, 0.7356], ["O", "2i", 0.366, 0.9016, 0.2779]], "relaxed_in": "r²SCAN+rVV10", "starting_structure": "a measured one from the Crystallography Open Database"}, "ground_state": {"method": "r²SCAN+rVV10", "program": "dft", "energy_above_hull_meV_per_atom": 131, "magnetic_order": "none"}, "notes_on_the_results": {"notes": ["Without the coupling, the valence edge at the zone-boundary point k = (0.5, 0, 0.5) has three levels within 224 meV. With it, the second pair of levels there lies 106 meV lower than the first, and the third 322 meV lower. The closest fit to one threefold level has a split-off energy of 211 meV. That doesn't count as a value, since without the coupling another level lies only 5.0 meV beyond them, and may be among those pairs.", "Without the coupling, the conduction edge isn't a threefold level that lies clear of the other bands, so it gets no split-off energy."]}, "run_times": {"this_property": ["r²SCAN single point, 2 runs (42 atoms): 9 s (24 k-points) and 22 s (96 k-points) on 16 vCPUs (AMD EPYC).", "r²SCAN single point with band energies, 2 runs (42 atoms, 24 k-points): 13 s (bands at 22 k-points) and 35 s (bands at 108 k-points) on 16 vCPUs (AMD EPYC).", "r²SCAN+SOC single point with band energies (42 atoms, 24 k-points, with a search for the band edges over many further k-points): 16 min on 16 vCPUs (AMD EPYC).", "Together these used 4.6 vCPU-hours."]}}